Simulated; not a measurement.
{"formula": "TiNi6Zn", "space_group": "P4/mmm", "property": "magnetic ground state among collinear orders", "method": {"name": "r²SCAN", "program": "dft", "known_error": "On metals of V to Ni other than oxides and halides in our tests, it told rightly whether a magnet has a net moment or is an antiferromagnet in 82 of 96, made strong magnets' net moments 14% too large on average, and gave moments to 13 of 22 that have no magnetic order. Its competing phases and elements may have used one too. Put on one zero, their energies agreed within 0.13 meV per atom in nine of ten, but about one magnetic run in fifty ended in another state."}, "notes": ["The moments are spins alone, and a site's is that within a sphere whose radius is about 0.4 of its atom's shortest bond.", "A label such as Ni1 counts that element's sites, in the structure's order.", "Moments that are too large can reverse the polarisation's sign, as they do in iron.", "In our tests r²SCAN made most magnetic metals' net moments too large, a few by over half. A weak moment can be several times too large, and even a large one may not be real."], "caution": "Some of these results are doubtful; see the notes after them.", "structure": {"cell": {"a": 5.038, "c": 3.528}, "sites": [["Ti", "1a", 0, 0, 0], ["Ni", "2f", 0, 0.5, 0], ["Ni", "4k", 0.2502, 0.2502, 0.5], ["Zn", "1c", 0.5, 0.5, 0]], "relaxed_in": "r²SCAN", "starting_structure": "a calculated one from the Alexandria database"}, "values": {"magnetic_order": "ferrimagnetic", "kind_of_order_is_decided_in_this_method": true, "net_moment_μB_per_formula_unit": 1.31, "magnetisation_T": 0.17, "site_moments_μB": {"Ti": -0.17, "Ni1": 0.3, "Ni2": 0.29}, "spin_polarisation_at_fermi_level_percent": -77, "list_of_orders": [{"order": "the ground state's order (spins opposed in all of the Ni2–Ti pairs at 2.51 Å)", "energy_meV_per_magnetic_atom": 0}, {"order": "no moments", "energy_meV_per_magnetic_atom": 13.1}]}, "ground_state": {"method": "r²SCAN", "program": "dft", "energy_above_hull_meV_per_atom": 5}, "notes_on_the_results": {"notes": ["By their coarse meshes of k-points, the list's energies can be several meV off.", "The polarisation is averaged over about 0.1 eV, and is negative since it favours the minority spin.", "Spins are opposed in all of the Ni2–Ti pairs at 2.51 Å and in all of the Ni1–Ti pairs at 2.52 Å. DFT often gives a metal weak moments that the real one lacks, so this one's may not be real.", "This is the lowest state found from 28 collinear starts. The list's distances and energies, per Ti or Ni atom, are from rougher runs with fewer k-points, on the structure relaxed from parallel spins. Some spins of a parallel start turned over by themselves, so there is no relaxed parallel state to compare with."]}}